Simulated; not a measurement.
{"formula": "Ca2PdGe", "space_group": "P2_1/m", "property": "optical response and colour of a metal", "method": {"name": "r²SCAN", "program": "dft", "known_error": "In our tests on 21 metals, its reflectance near 633 nm missed the measured one by 4 percentage points in the median, but by 19 to 28 in copper, TiN and AuAl₂, and in an earlier test by 38 in VN."}, "notes": ["The spectrum is that of independent particles, without local fields or spin–orbit coupling. The free electrons' damping isn't calculated, but taken as 0.1 eV. The transitions between bands are smeared by 0.1 eV, and their lifetimes, which would smooth peaks and dips, are left out.", "A reflectance is a flat surface's at normal incidence, and the colour is that of its mirror reflection in daylight. They and ε are means over polarisations. The film is free-standing and has that mean ε, and the sunlight is AM1.5G. The sphere is far smaller than the wavelength, and a value for a range is a mean over photon energy.", "The lowest plasmon is taken as the first energy at which ε₁ rises through zero with an ε₂ under 2, or under 5 if that zero is sharp. The strongest peak of energy loss can lie far higher. Over 8 eV ε₁ often grazes zero, so the plasmon can be many eV wide, and another zero could have counted. Its energy hasn't been tested against measurement."], "structure": {"cell": {"a": 5.44, "b": 4.56, "c": 8.237, "beta": 102.69}, "sites": [["Ca", "2e", 0.2136, 0.25, 0.4348], ["Ca", "2e", 0.716, 0.25, 0.9213], ["Pd", "2e", 0.1731, 0.25, 0.7779], ["Ge", "2e", 0.6681, 0.25, 0.2745]], "relaxed_in": "r²SCAN", "starting_structure": "a calculated one from the Alexandria database"}, "values": {"unscreened_plasma_energy_of_free_electrons_eV": 2.09, "least_unscreened_plasma_energy_over_polarisations_eV": 0.95, "polarisation_of_plasmon_and_onset": "in the direction in which the crystal conducts best", "lowest_plasmon_eV": 11.51, "interband_onset_eV": null, "reflectance_percent": {"450 nm": 38, "550 nm": 48, "633 nm": 55, "650 nm": 56}, "permittivity_at_633_nm": {"ε1": -2.0, "ε2": 14}, "interband_ε2": {"0.5 eV": 14, "0.75 eV": 14, "1 eV": 14, "1.25 eV": 26, "1.5 eV": 27, "2 eV": 13, "3 eV": 9.1, "5 eV": 4.9}, "plasmonic_quality_−ε1/ε2_at_633_nm": 0.15, "colour_CIELAB": {"L*": 75, "a*": 3, "b*": 12, "C*": 12}, "sunlight_absorbed_by_an_opaque_piece_percent": 50, "daylight_through_a_10_nm_film_percent": 39, "width_of_hyperbolic_range_eV": 0.06, "absorption_of_a_small_sphere_in_water_um2_per_um3": {"400 to 700 nm": 23, "700 to 1350 nm": 4.1}, "mean_interband_ε2_from_800_to_2500_nm": 19}, "ground_state": {"method": "r²SCAN", "program": "dft", "energy_above_hull_meV_per_atom": 54, "magnetic_order": "none"}, "notes_on_the_results": {"notes": ["The free electrons' plasma energy is 2.09 eV (3.3 along b, 1.3 at 25° from a and 0.9 at 38° from c). The plasmon is given for light polarised in the direction in which the crystal conducts best. That polarisation's ε₁ first rises through zero at 0.72 eV, but with an ε₂ of 24 that is too damped to count as a plasmon. The lowest zero that is sharp, or has little loss, is the plasmon at 11.51 eV.", "Up to 8 eV, the mean ε₂ of the transitions between bands has a local peak of 28 at 1.4 eV. For light polarised in the direction in which the crystal conducts best, the ε₂ of the transitions between bands is already over 1 at 0.3 eV, the lowest energy that is looked at, so no onset is given. A clear window, in which it stays under 1 just above the plasmon, is looked for only where the plasmon lies under 5 eV.", "At 633 nm, by axis, ε is −9.4 + 13i along b, −4.7 + 10i at 40° from c and 8.0 + 17i at 27° from a. Depending on the polarisation, the reflectance runs from 46 to 65%, a contrast of 18 points by the unrounded values.", "The absorption of a small sphere of it in water has no strong, clear peak between 0.5 and 5 eV, but rises to 87 μm² per μm³ by 5 eV. The sphere's plasmon needs ε₁ near −3.5 and a small ε₂.", "From 0.3 eV, the lowest energy that is looked at, to 0.36 eV the crystal is hyperbolic: ε₁ is negative for one polarisation and positive for another, and in both larger in size than ε₂. The loss matters least at 0.31 eV, where ε is −64 + 49i along b and 18 + 14i at 35° from c. Its upper end is set by the negative ε₁, and just beyond it ε is −38 + 39i along b."]}, "run_times": {"this_property": ["r²SCAN single point with independent-particle optics (8 atoms, 288 k-points, 144-point k-mesh for the optics, 140 bands, k·p interpolation between the k-points): 83 s on 4 vCPUs (Intel Xeon)."]}}